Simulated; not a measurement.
{"formula": "GaSI", "space_group": "Pca2_1", "property": "refractive index and optical absorption", "method": {"name": "r²SCAN with spin–orbit coupling, by independent particles, with the shift that would give HSE06's gap without the coupling, and without excitons, local fields or phonons", "program": "dft", "known_error": "In our tests it missed 15 measured gaps of compounds of Tl, Pb or Bi by 0.4 eV on average, mostly too low, and eight refractive indices were 4% too high."}, "notes": ["Each transition is smeared by 0.1 eV, which limits how well an onset is placed.", "Local fields would lower the index and the absorption most for light polarised perpendicular to its layers. In our tests on four layered semiconductors, that index less the one within the layers was 0.2 to 0.6 too high, so a large birefringence may be half the real one, and a small one many times too small or of the wrong sign.", "The onsets share the error of HSE06's gap. In our tests on 150 semiconductors to which it gave 1 to 4 eV, HSE06 missed the measured gap by 0.3 eV on average, and was up to about 1 eV too narrow in ionic ones.", "The remaining notes are on the crystal's structure and ground state.", "The gap in r²SCAN+rVV10 is typically 20 to 30% too narrow, by our tests.", "With spin–orbit coupling a gap in r²SCAN+rVV10 is usually too narrow, so it needn't be nearer the real one than the gap without."], "caution": "The crystal's structure or ground state is in some doubt; see the notes after the results.", "values": {"refractive_index_at_long_wavelengths": 2.21, "electronic_permittivity": 4.9, "refractive_index_at_589_nm": 2.33, "refractive_index_at_589_nm_by_polarisation": {"along a": 2.23, "along b": 2.46, "along c": 2.29}, "birefringence_at_long_wavelengths": 0.186, "birefringence_at_589_nm": 0.226, "abbe_number": 13, "onset_of_direct_absorption_at_1_per_μm_eV": 3.01, "onset_above_band_gap_eV": 0.07, "onset_of_direct_absorption_at_10_per_μm_eV": 3.64, "direct_absorption_at_589_nm_per_μm": 0, "efficiency_of_an_ideal_solar_cell_0.5_μm_thick_by_direct_absorption_percent": 4.4}, "structure": {"cell": {"a": 6.447, "b": 9.297, "c": 6.065}, "sites": [["Ga", "4a", 0.0875, 0.1106, 0], ["S", "4a", 0.0706, 0.0974, 0.3824], ["I", "4a", 0.0307, 0.6482, 0.3782]], "relaxed_in": "r²SCAN+rVV10", "starting_structure": "a calculated one, made by putting other elements into a structure from the Materials Project or the Crystallography Open Database and relaxing it with the learned potential PET-OMat"}, "ground_state": {"method": "r²SCAN+rVV10", "program": "dft", "energy_above_hull_meV_per_atom": 0, "magnetic_order": "none"}, "notes_on_the_results": {"notes": ["Every transition is moved up by 0.56 eV, which without the coupling would make the least direct gap 3.22 eV, as in HSE06. The coupling narrows r²SCAN's least direct gap by 0.28 eV, to 2.38 eV, which the shift makes 2.94 eV. It narrows r²SCAN's band gap by 0.28 eV, and the same change turns the 3.22 eV in HSE06 into 2.94 eV.", "Some polarisation reaches 1 per μm at 2.95 eV, and at 3.22 eV all of them do, a spread of 0.27 eV. By axis, it is first reached at 3.02 eV along a, 3.22 eV along b and 2.95 eV along c.", "Up to 10 eV, the mean ε₂, smoothed by 0.1 eV, has peaks of 3.5 at 4.5 eV, 7.3 at 6.4 eV and 6.4 at 8.6 eV.", "Sunlight (AM1.5G) offers 2.2 mA/cm² above the band gap of 2.94 eV, of which a film 500 nm thick on a mirror, with no reflection at its front, absorbs 1.8. With only the radiative loss of a perfect absorber with that gap, a film's efficiency would be 4.4%.", "Without the coupling, by the same functional and shift, absorption would reach 1 per μm at 3.24 eV, which is 0.02 eV above its band gap of 3.22 eV; the spread between polarisations would be 0.24 eV; the index at 589 nm would be 2.32; the Abbe number would be 14.1; a film's efficiency would be 2.5%.", "The remaining notes are on the crystal's structure and ground state.", "Learned potentials relaxed some other structures of this formula and put them higher, and DFT didn't calculate them, so one may still be lower."]}, "run_times": {"this_property": ["r²SCAN single point, 2 runs (12 atoms): 20 s (24 k-points) and 23 s (96 k-points) on 4 vCPUs (Intel Xeon).", "r²SCAN single point with band energies (12 atoms, 24 k-points, bands at 66 k-points): 10 s on 16 vCPUs (AMD EPYC).", "r²SCAN single point with band energies (12 atoms, 24 k-points, bands at 4 k-points): 9 s on 4 vCPUs (Intel Xeon).", "HSE06 single point with band energies (12 atoms, 24 k-points, bands at 5 k-points): 47 s on 16 vCPUs (Intel Xeon).", "r²SCAN+SOC single point with band energies (12 atoms, 24 k-points, with a search for the band edges over many further k-points): 10 s on 16 vCPUs (AMD EPYC).", "r²SCAN+SOC single point with independent-particle optics (12 atoms, 64 k-points, 1,728-point k-mesh for the optics, 272 bands): 25 min on 16 vCPUs (Intel Xeon).", "r²SCAN single point with independent-particle optics (12 atoms, 64 k-points, 1,728-point k-mesh for the optics, 136 bands): 67 s on 16 vCPUs (AMD EPYC).", "r²SCAN single point with independent-particle optics (12 atoms, 75 k-points, 136 bands, k·p interpolation between the k-points): 95 s on 4 vCPUs (Intel Xeon).", "Together these used 7.4 vCPU-hours."]}}